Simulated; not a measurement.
{"formula": "Rb2BaZn3F12", "space_group": "R-3m", "property": "Bader charges", "method": {"name": "r²SCAN, with Bader's analysis of the density", "program": "our DFT code", "known_error": "In our tests on over 100 crystals, our DFT code's and VASP's mean charges of an element differed by 0.01 e in the median, and by about 0.3 e at most, in perchlorates, where our DFT code's match a calculation with all the electrons."}, "notes": ["A Bader charge is not an oxidation state: in a salt it's usually smaller, and in an alloy it also counts how the atoms share the space.", "Our own script averages the atoms' charges, and gives any maximum of the density on a bond between two like atoms of a non-metal or metalloid to those atoms.", "Electrons between the atoms, as in an electride, count as an atom's unless the density has a maximum there.", "The remaining notes are on the crystal's structure and ground state.", "Without a U, r²SCAN can turn an insulating oxide or halide with moments into a metal.", "r²SCAN can give a metal moments that are too large, or that the real one lacks, and can choose the wrong order."], "caution": "The crystal's structure or ground state is in some doubt; see the notes after the results.", "structure": {"cell": {"a": 7.537, "c": 17.052}, "sites": [["Rb", "6c", 0, 0, 0.3927], ["Ba", "3a", 0, 0, 0], ["Zn", "9d", 0.5, 0, 0.5], ["F", "18h", 0.1261, 0.8739, 0.144], ["F", "18h", 0.1421, 0.8579, 0.7254]], "relaxed_in": "r²SCAN", "starting_structure": "a calculated one from the Alexandria database"}, "values": {"mean_charges_e": {"Rb": 0.93, "Ba": 1.74, "Zn": 1.67, "F": -0.72}, "mean_basin_volumes_Å3": {"Rb": 27.2, "Ba": 22.2, "Zn": 7.6, "F": 14.9}}, "ground_state": {"method": "r²SCAN", "program": "our DFT code", "energy_above_hull_meV_per_atom": 12, "magnetic_order": "ferromagnetic", "kind_of_order_is_decided_in_this_method": false}, "notes_on_the_results": {"notes": ["The remaining notes are on the crystal's structure and ground state.", "The magnetic order is undecided, since the lowest states are too close to rank with confidence.", "The ground state's Fermi level lies about 0.3 eV below a gap of about 6.0 eV, with 2 holes between them for every 18 atoms."]}, "run_times": {"this_property": ["Our DFT code, r²SCAN single point with Bader charges (18 atoms, 400 k-points, spin-polarised): 83 s on 16 vCPUs (Intel Xeon)."]}}